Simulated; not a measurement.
{"formula": "Na2Cr2SnSe6", "space_group": "C2/m", "property": "magnetic ordering temperature, exchange couplings and magnons", "method": {"name": "r²SCAN fit to collinear orders' energies, with a classical Monte Carlo", "program": "The DFT code and UppASD 6.0.2", "known_error": "On insulators in our tests, it came within a quarter of the measured ordering temperature for 8 of 17, and was mostly too high."}, "notes": ["The couplings are from the energies of collinear orders, with the relaxed crystal held. 16 runs were made, in cells of up to 22 atoms. The k-meshes have 18 to 40 points.", "The magnons are from linear spin-wave theory without anisotropy.", "The Curie–Weiss temperature is much rougher than an ordering temperature, and can have the wrong sign where couplings compete.", "A coupling's neighbours are the number of such pairs that an atom of its first site has, on average.", "With the same couplings, quantum spins S would have mean-field and Curie–Weiss temperatures (S + 1)/S times as large as these classical ones.", "For Cr, Mn, Fe and Ni, r²SCAN's couplings are about 1.2 to 2.2 times too strong (judging by Alaei et al., arXiv:2504.15764). Classical spins order too low, which partly hides that in the temperature.", "The values leave out spin–orbit coupling.", "The remaining notes are on the crystal's structure and ground state.", "With spin–orbit coupling a gap in r²SCAN is usually too narrow, so it needn't be nearer the real one than the gap without.", "r²SCAN can choose the wrong magnetic order, or give one to a crystal that really has none."], "caution": "Some of these results are doubtful; see the notes after them.", "values": {"neel_temperature_K": 51, "mean_field_temperature_K": 130, "curie_weiss_temperature_K": 74, "model_keeps_the_order": true, "magnon_bandwidth_meV": 48, "fastest_magnon_speed_km_per_s": 6.2, "slowest_magnon_speed_km_per_s": 0.98, "mean_spins_with_what_they_induce_μB": {"Cr": 3.0}, "chief_couplings": [{"pair": "Cr–Cr", "distance_Å": 3.75, "neighbours": 2, "spins": "parallel", "J_meV": 16.0}, {"pair": "Cr–Cr", "distance_Å": 3.82, "neighbours": 1, "spins": "opposed", "J_meV": 10.7}, {"pair": "Cr–Cr", "distance_Å": 6.5, "neighbours": 2, "spins": "parallel", "J_meV": -2.9}, {"pair": "Cr–Cr", "distance_Å": 6.55, "neighbours": 4, "spins": "opposed", "J_meV": -2.7}, {"pair": "Cr–Cr", "distance_Å": 7.34, "neighbours": 2, "spins": "parallel", "J_meV": 0.13}, {"pair": "Cr–Cr", "distance_Å": 7.54, "neighbours": 2, "spins": "opposed", "J_meV": -3.6}]}, "structure": {"cell": {"a": 6.502, "b": 11.361, "c": 7.313, "beta": 106.62}, "sites": [["Na", "4g", 0, 0.1621, 0], ["Cr", "4h", 0, 0.3321, 0.5], ["Sn", "2c", 0, 0, 0.5], ["Se", "4i", 0.2802, 0, 0.2935], ["Se", "8j", 0.2403, 0.1754, 0.7047]], "relaxed_in": "r²SCAN", "starting_structure": "a calculated one from the Alexandria database"}, "ground_state": {"method": "r²SCAN", "program": "dft", "energy_above_hull_meV_per_atom": 0, "magnetic_order": "antiferromagnetic"}, "notes_on_the_results": {"notes": ["They are fitted to E = −Σ J e·e over pairs of unit vectors, so a positive J favours parallel spins. There are 7 couplings, out to 7.5 Å, which take in those of longer bonds. Of the couplings, 1 is too small to tell from none, and taken as none. The fit has no separate term for one bond within that reach, at 7.55 Å, so its coupling is either missing or taken in by others. The fit misses the energies by 0.07 meV per spin, where those energies span 43 meV per spin.", "All of one atom's couplings add up to: Cr +33.7 meV. In such a sum each counts as positive where it favours this order. In the model, parallel spins lie 7.3 meV per spin above this order, with the structure held.", "In the model this order is stable against every small turn, so no spiral, canting or other order lies lower.", "In one direction its order has next to no stiffness, since its layers or chains are hardly coupled or since couplings cancel, and a lone layer or chain of such spins never quite orders. So the Monte Carlo's figure is only an estimate: the temperature at which the order spreads across the finite sample that was simulated, or across one of its layers. Whether and where the real crystal orders would depend on its anisotropy and on quantum fluctuations, which are left out. Couplings that oppose this order cancel 33% of those that favour it. The Monte Carlo's figure is sensitive to errors in that share.", "The remaining notes are on the crystal's structure and ground state.", "The ground state's band edges weren't searched for again with spin–orbit coupling, so its gap with that may be too wide.", "Without a U, the gap in r²SCAN of a compound with moments on an open d shell can be several times too narrow."]}, "run_times": {"this_property": ["r²SCAN single point, 5 runs (spin-polarised): from 20 s (11 atoms, 40 k-points) to 43 s (22 atoms, 20 k-points) on 4 vCPUs (Intel Xeon), summing to 2.6 min.", "r²SCAN single point, 11 runs (22 atoms, spin-polarised): from 6 s to 14 s (both of those: 24 k-points) on 16 vCPUs, summing to 1.7 min.", "UppASD, classical Heisenberg Monte Carlo temperature scan with the model's ground state and spin waves (4 spins and 26 couplings per cell, supercells of some thousands of spins): 17 s on 16 vCPUs (Intel Xeon).", "Together these used 42 vCPU-minutes."]}}